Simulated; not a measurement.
{"formula": "MnPuF6·3H2O", "space_group": "Cc", "property": "Bader charges", "method": {"name": "r²SCAN+U (U = 1.7 eV on Mn and 1 eV on Pu), with Bader's analysis of the density", "program": "our DFT code", "known_error": "In our tests on over 100 crystals, our DFT code's and VASP's mean charges of an element differed by 0.01 e in the median, and by about 0.3 e at most, in perchlorates, where our DFT code's match a calculation with all the electrons."}, "notes": ["A Bader charge is not an oxidation state: in a salt it's usually smaller, and in an alloy it also counts how the atoms share the space.", "Our own script averages the atoms' charges, and gives any maximum of the density on a bond between two like atoms of a non-metal or metalloid to those atoms.", "The values leave out spin–orbit coupling.", "The remaining notes are on the crystal's structure and ground state.", "An order of f orbitals can distort a crystal far more here than it really does.", "In our tests on five chlorides and bromides, the gap in r²SCAN with a U was up to 1.5 eV too narrow. We have tested no fluoride, whose gap may be several eV too narrow.", "r²SCAN+U can choose the wrong magnetic order, or give one to a crystal that really has none."], "caution": "The crystal's structure or ground state is in some doubt; see the notes after the results.", "structure": {"cell": {"a": 12.205, "b": 7.008, "c": 7.929, "beta": 92.05}, "sites": [["Mn", "4a", 0, 0.2422, 0], ["Pu", "4a", 0.2491, 0.4858, 0.7469], ["O", "4a", 0.0986, 0.0203, 0.4506], ["O", "4a", 0.2423, 0.1243, 0.7167], ["O", "4a", 0.4295, 0.0237, 0.0815], ["H", "4a", 0.0745, 0.128, 0.3818], ["H", "4a", 0.1438, 0.0749, 0.5436], ["H", "4a", 0.2042, 0.0613, 0.808], ["H", "4a", 0.3113, 0.0578, 0.6961], ["H", "4a", 0.3921, 0.1314, 0.0269], ["H", "4a", 0.4843, 0.0817, 0.1597], ["F", "4a", 0.0812, 0.3473, 0.7959], ["F", "4a", 0.1224, 0.2894, 0.1837], ["F", "4a", 0.1748, 0.3919, 0.4927], ["F", "4a", 0.3076, 0.3436, 0.0047], ["F", "4a", 0.3601, 0.2829, 0.3453], ["F", "4a", 0.4154, 0.3701, 0.7006]], "relaxed_in": "r²SCAN+U (U = 1.7 eV on Mn and 1 eV on Pu)", "starting_structure": "a calculated one from the Open Quantum Materials Database"}, "values": {"mean_charges_e": {"Mn": 1.68, "Pu": 2.81, "O": -1.26, "H": 0.64, "F": -0.76}, "mean_basin_volumes_Å3": {"Mn": 10.0, "Pu": 14.4, "O": 16.7, "H": 1.8, "F": 13.9}}, "ground_state": {"method": "r²SCAN+U", "program": "our DFT code", "energy_above_hull_meV_per_atom": 0, "magnetic_order": "ferromagnetic"}, "notes_on_the_results": {"notes": ["The remaining notes are on the crystal's structure and ground state.", "The crystal's relaxation began in space group C2/c with 34 atoms in the primitive cell, and didn't keep that symmetry.", "The ground state's moments on plutonium are the spins alone, without the orbital moments that spin–orbit coupling brings. The real moments on plutonium, and their order, may be quite different, or they may vanish."]}, "run_times": {"this_property": ["Our DFT code, r²SCAN+U single point with Bader charges (34 atoms, 144 k-points, spin-polarised): 3.2 min on 16 vCPUs (Intel Xeon)."]}}